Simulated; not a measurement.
{"material": "amorphous SiO₂/largely crystalline HfO₂ with an oxide layer of 50% Ga and 50% Ti", "family": "dipole layers between amorphous silica and largely crystalline hafnia", "design": {"dopant": "Ga", "codopant": "Ti", "share": 50}, "added_cations_1e14_per_cm2": {"Ga": 3.63, "Ti": 3.63}, "method": "Learned potentials made this structure. NEP89 quenched the two films, and PET-MAD relaxed them, and then, with every mass set to 25 u, melted the middle of the stack at 5000 K, held it at 3200 K for 4.5 ps, cooled it to 1400 K in 9 ps and then to 100 K, and relaxed it. r²SCAN at 500 eV (PAW, Γ point, dipole correction) then relaxed it for up to 12 steps, towards 0.12 eV/Å. Atoms tagged 0 stayed where the potentials put them, and those tagged 2 moved as one body. The undoped stacks' and crystalline oxides' values were calculated beforehand in the DFT code, with the same PAW files. A threshold shift is the vacuum step of a blank, which is the same stack with a layer of HfO₂, less this stack's.", "check_against_measurements": "This method missed its check: for six elements, differences between mean shifts were 0.32 V off, where 0.25 was allowed and predicting no change gives 0.44. That supports a large change's direction, and not its size. The other quantities are unchecked. No measured shift was compared for Ga. Measured with Ti alone, in other stacks: about +0.25 V for 1 nm of its oxide (Maeng et al., Applied Physics Letters 96, 082905, 2010).", "limits": "There is no silicon channel, gate metal or fixed charge, and the layer was put at the interface by hand. The potentials have no explicit long-range electrostatics. PET-MAD's energies favour large dipoles more than r²SCAN's do, so it probably exaggerates differences between layers. The slab's free faces can set its gap. The melt's height is fixed by an assumed volume for each oxide, which the added thickness mostly repeats.", "note": "This is one small glass. Its step scatters from glass to glass by 0.6 to 1.2 V, depending on the layer, so only the mean of many is a prediction. A state's shares are as the DFT code divides it among the atoms, and another division would give other shares.", "zero_of_the_shifts": "The blank only adds HfO₂ to HfO₂, which should shift nothing, yet its vacuum step lies 0.26 ± 0.05 V from that of the stack with no layer, for an unknown cause. So the zero of these shifts is unsure by about that much, and those from the blank were mostly more negative than the measured ones.", "threshold_shift_of_all_cells_V": {"mean": 0.102, "standard_error": 0.063, "cells": 127, "mean_from_the_stack_with_no_layer": 0.364}, "r2SCAN": {"vacuum_step_hafnia_less_silica_eV": -2.764, "slab_gap_eV": 3.443, "highest_filled_state_shares": {"O": 0.94, "Si": 0.01, "Hf": 0.01, "Ti": 0.02, "Ga": 0.02}, "lowest_empty_state_shares": {"O": 0.42, "Si": 0.0, "Hf": 0.57, "Ti": 0.0, "Ga": 0.0}, "threshold_shift_V": 0.906, "largest_force_left_eV_per_angstrom": 0.072, "dopants": {"Ga": {"effective_coordination_number": 4.1, "oxygen_bond_angstrom": 1.867, "share_of_its_oxygens_on_Si": 0.21, "share_of_its_oxygens_on_Hf": 0.57}, "Ti": {"effective_coordination_number": 4.35, "oxygen_bond_angstrom": 1.853, "share_of_its_oxygens_on_Si": 0.38, "share_of_its_oxygens_on_Hf": 0.38}}, "Si_O_Si_bridges": 44, "oxygens_on_one_Si": 8, "O_O_bonds": 0}, "structure_from_the_learned_potentials": {"cell_angstrom": [10.5, 10.5, 29.0], "elements": "O O Si O Si O O O O O Si Si O O O O O O O Si O O Si O O O O O Si O O O O Si O Si O Si O O Si O O O Si O O O Si O Si Si Si Si Si O O O O O O O O O Si Si Si Si O Si O Si Hf O O O Hf Hf O O O O O O Hf Hf O O O O O O O O O O O O O O O Hf Hf O O Hf Hf O O Hf Hf O O O Hf O O Hf Hf Hf O Hf O O O O O Hf O O Hf Hf O Hf O O O O Hf Hf O O Hf Hf O Ti Ga O O O O O O O Ti O O Ga Ga O O Ti Ti O Ga O", "tags": "0001001101111000001110110011010100000101011001001011111111001111100000001122122121212221211112212222221121111222212211221121211222112111121211121111111111111111111111", "positions_angstrom": [[3.497, 2.172, 6.414], [4.709, 10.22, 8.741], [0.591, 2.062, 8.776], [7.48, 2.602, 9.428], [2.102, 1.363, 6.424], [1.678, 7.81, 5.316], [0.916, 2.11, 10.349], [3.657, 3.369, 14.883], [9.574, 1.588, 8.432], [8.668, 0.646, 10.709], [6.873, 4.011, 9.894], [9.264, 5.3, 11.609], [5.55, 3.875, 10.81], [1.025, 2.388, 5.759], [9.637, 4.157, 6.507], [4.038, 8.484, 5.968], [7.383, 0.137, 8.383], [5.687, 0.768, 6.574], [4.665, 8.493, 10.948], [4.491, 4.783, 11.643], [10.169, 5.973, 10.425], [10.448, 8.305, 9.049], [4.584, 1.002, 9.724], [7.946, 4.753, 10.852], [1.365, 6.654, 7.697], [8.922, 6.267, 8.127], [8.876, 6.568, 12.594], [2.338, 7.826, 9.962], [2.509, 8.99, 6.074], [0.619, 10.292, 11.326], [2.26, 10.498, 5.549], [3.13, 0.786, 10.371], [4.19, 7.248, 8.345], [8.236, 1.189, 9.251], [9.948, 6.637, 5.781], [6.011, 10.142, 7.715], [7.526, 5.428, 6.087], [3.91, 7.428, 9.967], [5.747, 3.474, 6.489], [6.688, 7.966, 12.502], [4.978, 2.168, 7.028], [2.119, 1.319, 12.68], [9.222, 3.32, 14.866], [4.911, 2.234, 8.672], [9.001, 5.64, 6.636], [8.287, 7.794, 10.358], [5.216, 6.1, 6.449], [1.629, 1.094, 7.972], [10.265, 2.967, 13.583], [0.963, 3.523, 8.136], [5.195, 8.635, 12.491], [9.442, 7.076, 9.442], [5.812, 1.166, 12.48], [1.745, 0.962, 11.175], [8.218, 7.958, 11.996], [4.179, 6.017, 10.663], [5.081, 5.176, 13.105], [5.364, 10.187, 12.963], [6.573, 4.87, 8.542], [2.074, 9.091, 7.627], [0.922, 5.204, 16.319], [5.75, 1.038, 10.846], [9.888, 1.454, 13.017], [4.676, 2.181, 12.936], [9.643, 0.206, 11.919], [6.244, 4.941, 6.935], [4.938, 7.596, 6.977], [1.471, 7.997, 8.622], [6.199, 8.6, 7.249], [1.042, 6.544, 6.098], [1.518, 5.007, 5.814], [0.704, 3.779, 6.534], [9.654, 8.941, 19.589], [1.043, 2.341, 19.805], [6.292, 6.427, 21.869], [9.792, 3.904, 21.679], [6.366, 3.561, 19.503], [8.041, 5.312, 22.161], [8.037, 9.191, 23.615], [8.061, 10.282, 19.993], [6.291, 3.902, 21.677], [6.418, 3.581, 15.265], [2.791, 6.426, 21.87], [9.636, 4.701, 18.052], [4.54, 5.312, 22.161], [1.04, 0.064, 22.147], [8.044, 6.752, 23.681], [4.505, 0.496, 16.02], [9.79, 1.183, 21.861], [6.13, 5.245, 18.47], [3.086, 5.338, 18.68], [0.968, 10.018, 19.914], [4.465, 2.754, 19.519], [4.538, 9.192, 23.618], [4.541, 6.751, 23.684], [0.922, 4.976, 19.978], [6.288, 9.155, 21.665], [4.539, 3.938, 23.63], [9.791, 6.429, 21.859], [4.539, 1.496, 23.675], [9.791, 9.158, 21.663], [6.292, 7.901, 23.251], [8.013, 1.053, 18.232], [4.666, 10.312, 20.0], [2.791, 9.152, 21.664], [8.11, 6.206, 18.485], [9.8, 3.44, 19.621], [8.017, 2.409, 19.826], [6.379, 9.011, 15.267], [1.04, 5.312, 22.16], [9.791, 7.9, 23.246], [1.042, 3.938, 23.632], [1.04, 1.495, 23.678], [8.095, 4.923, 20.079], [2.791, 7.901, 23.252], [2.79, 1.179, 21.859], [6.338, 10.256, 18.046], [4.764, 0.978, 17.882], [9.791, 2.645, 23.259], [6.29, 2.645, 23.257], [6.806, 7.677, 17.68], [0.972, 1.016, 17.94], [8.039, 3.938, 23.633], [9.748, 2.143, 18.007], [2.789, 3.902, 21.676], [4.592, 7.766, 19.331], [3.712, 5.284, 16.248], [4.539, 0.063, 22.145], [1.036, 6.751, 23.681], [6.29, 1.179, 21.863], [6.272, 8.876, 19.522], [2.633, 3.545, 19.464], [8.04, 1.496, 23.679], [2.93, 9.142, 19.506], [9.959, 7.218, 18.588], [7.202, 1.576, 13.176], [7.929, 7.719, 19.923], [1.039, 9.191, 23.617], [1.119, 6.072, 18.238], [8.04, 0.066, 22.146], [2.862, 0.221, 18.246], [2.176, 2.814, 17.514], [4.688, 6.527, 17.479], [2.79, 2.645, 23.255], [8.136, 0.967, 16.075], [7.376, 7.637, 15.866], [9.618, 4.676, 16.131], [1.223, 3.232, 14.241], [3.07, 4.031, 11.901], [4.101, 8.265, 16.638], [8.954, 8.521, 15.596], [1.972, 7.802, 18.458], [6.378, 2.317, 17.883], [9.96, 4.103, 12.445], [4.621, 9.266, 15.252], [5.875, 6.307, 15.689], [4.214, 8.198, 13.699], [7.519, 2.213, 14.855], [2.315, 3.959, 15.988], [9.579, 10.086, 17.946], [0.656, 0.46, 16.09], [3.008, 2.799, 13.234], [5.138, 4.759, 14.9], [8.397, 6.002, 16.356], [9.527, 10.179, 15.947], [8.991, 9.322, 12.504]]}, "structure_after_r2SCAN": {"cell_angstrom": [10.5, 10.5, 29.0], "elements": "O O Si O Si O O O O O Si Si O O O O O O O Si O O Si O O O O O Si O O O O Si O Si O Si O O Si O O O Si O O O Si O Si Si Si Si Si O O O O O O O O O Si Si Si Si O Si O Si Hf O O O Hf Hf O O O O O O Hf Hf O O O O O O O O O O O O O O O Hf Hf O O Hf Hf O O Hf Hf O O O Hf O O Hf Hf Hf O Hf O O O O O Hf O O Hf Hf O Hf O O O O Hf Hf O O Hf Hf O Ti Ga O O O O O O O Ti O O Ga Ga O O Ti Ti O Ga O", "tags": "0001001101111000001110110011010100000101011001001011111111001111100000001122122121212221211112212222221121111222212211221121211222112111121211121111111111111111111111", "positions_angstrom": [[3.497, 2.172, 6.414], [4.709, 10.22, 8.741], [0.591, 2.062, 8.776], [7.497, 2.602, 9.47], [2.102, 1.363, 6.424], [1.678, 7.81, 5.316], [0.905, 2.057, 10.357], [3.532, 3.168, 14.868], [9.574, 1.588, 8.432], [8.643, 0.545, 10.667], [6.846, 4.004, 9.888], [9.242, 5.268, 11.564], [5.504, 3.84, 10.769], [1.025, 2.388, 5.759], [9.637, 4.157, 6.507], [4.038, 8.484, 5.968], [7.383, 0.137, 8.383], [5.687, 0.768, 6.574], [4.777, 8.329, 10.869], [4.341, 4.656, 11.539], [10.16, 5.949, 10.4], [10.448, 8.305, 9.049], [4.564, 0.999, 9.694], [7.879, 4.783, 10.857], [1.365, 6.654, 7.697], [8.922, 6.267, 8.127], [8.894, 6.503, 12.598], [2.338, 7.855, 9.966], [2.509, 8.99, 6.074], [0.6, 10.191, 11.234], [2.26, 10.498, 5.549], [3.126, 0.761, 10.36], [4.19, 7.248, 8.345], [8.236, 1.189, 9.251], [9.948, 6.637, 5.781], [6.011, 10.142, 7.715], [7.526, 5.428, 6.087], [3.875, 7.35, 9.941], [5.747, 3.474, 6.489], [6.695, 7.865, 12.581], [4.978, 2.168, 7.028], [2.1, 1.121, 12.673], [9.071, 3.188, 14.693], [4.911, 2.234, 8.672], [9.001, 5.64, 6.636], [8.279, 7.759, 10.38], [5.216, 6.1, 6.449], [1.629, 1.094, 7.972], [10.168, 2.871, 13.454], [0.963, 3.523, 8.136], [5.197, 8.525, 12.424], [9.44, 7.074, 9.435], [5.797, 1.062, 12.395], [1.722, 0.868, 11.134], [8.219, 7.886, 12.019], [3.971, 5.899, 10.601], [4.858, 5.076, 13.025], [5.342, 10.084, 12.843], [6.573, 4.87, 8.542], [2.074, 9.091, 7.627], [0.595, 5.088, 16.106], [5.752, 1.012, 10.78], [9.87, 1.36, 12.91], [4.687, 2.073, 12.926], [9.635, 0.105, 11.845], [6.244, 4.941, 6.935], [4.938, 7.596, 6.977], [1.471, 7.997, 8.622], [6.199, 8.6, 7.249], [1.042, 6.544, 6.098], [1.518, 5.007, 5.814], [0.704, 3.779, 6.534], [9.273, 8.721, 19.328], [0.662, 2.098, 19.556], [5.894, 6.144, 21.611], [9.394, 3.62, 21.421], [5.987, 3.345, 19.222], [7.644, 5.028, 21.903], [7.639, 8.907, 23.356], [7.669, 10.043, 19.736], [5.894, 3.619, 21.419], [6.31, 3.541, 15.131], [2.393, 6.143, 21.612], [9.261, 4.488, 17.806], [4.143, 5.029, 21.903], [0.642, -0.219, 21.888], [7.646, 6.468, 23.423], [4.095, 0.374, 15.791], [9.392, 0.9, 21.603], [5.745, 5.062, 18.228], [2.727, 5.112, 18.481], [0.59, 9.741, 19.682], [4.085, 2.523, 19.248], [4.141, 8.908, 23.36], [4.143, 6.468, 23.426], [0.546, 4.723, 19.736], [5.89, 8.871, 21.407], [4.141, 3.654, 23.372], [9.393, 6.146, 21.601], [4.141, 1.212, 23.417], [9.394, 8.874, 21.405], [5.894, 7.618, 22.993], [7.628, 0.828, 17.971], [4.274, 10.078, 19.755], [2.393, 8.869, 21.406], [7.739, 6.004, 18.262], [9.416, 3.202, 19.36], [7.623, 2.176, 19.563], [6.054, 8.954, 15.223], [0.642, 5.028, 21.902], [9.394, 7.616, 22.988], [0.644, 3.655, 23.374], [0.642, 1.212, 23.419], [7.707, 4.673, 19.823], [2.393, 7.617, 22.994], [2.392, 0.895, 21.601], [5.937, 10.075, 17.812], [4.379, 0.801, 17.657], [9.393, 2.362, 23.001], [5.893, 2.361, 22.999], [6.478, 7.523, 17.485], [0.608, 0.847, 17.633], [7.642, 3.654, 23.375], [9.372, 1.92, 17.763], [2.391, 3.619, 21.418], [4.219, 7.542, 19.143], [3.324, 5.212, 15.997], [4.141, -0.221, 21.887], [0.638, 6.467, 23.423], [5.892, 0.896, 21.605], [5.905, 8.656, 19.266], [2.246, 3.307, 19.218], [7.642, 1.212, 23.421], [2.549, 8.932, 19.236], [9.618, 6.985, 18.403], [7.203, 1.48, 13.032], [7.557, 7.482, 19.712], [0.642, 8.907, 23.359], [0.775, 5.863, 18.013], [7.643, -0.218, 21.888], [2.47, 0.045, 18.016], [1.771, 2.658, 17.258], [4.289, 6.371, 17.298], [2.393, 2.361, 22.997], [7.818, 0.787, 15.849], [7.019, 7.493, 15.647], [9.303, 4.59, 15.906], [1.121, 3.123, 14.126], [2.992, 3.777, 11.782], [3.755, 8.173, 16.514], [8.609, 8.323, 15.312], [1.656, 7.574, 18.158], [6.006, 2.123, 17.607], [9.918, 4.023, 12.338], [4.292, 9.135, 15.11], [5.511, 6.206, 15.54], [4.093, 8.091, 13.52], [7.366, 2.151, 14.697], [2.012, 3.836, 15.744], [9.191, 9.851, 17.675], [0.299, 0.256, 15.81], [2.988, 2.605, 13.178], [4.913, 4.607, 14.781], [8.046, 5.865, 16.152], [9.172, 9.974, 15.675], [8.987, 9.257, 12.507]]}, "run_times": ["melt and quench of 2 cells with the learned potential PET-MAD, 64 runs (166 atoms): 3,446 to 5,649 s each on 4 vCPUs (AMD EPYC).", "r²SCAN relaxation, 128 runs (166 atoms): 92 to 744 s each on 16 vCPUs (AMD EPYC, Intel Xeon).", "HSE06 single point, 4 runs (166 atoms): 446 to 1,304 s each on 16 vCPUs (AMD EPYC, Intel Xeon)."]}